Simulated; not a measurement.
{"formula": "CoRhSb2", "space_group": "P-3m1", "property": "magnetic ground state among collinear orders", "method": {"name": "r²SCAN", "program": "dft", "known_error": "On metals of V to Ni other than oxides and halides in our tests, it told rightly whether a magnet has a net moment or is an antiferromagnet in 82 of 96, made strong magnets' net moments 14% too large on average, and gave moments to 13 of 22 that have no magnetic order. Its competing phases and elements may have used any of our builds. Put on one zero, their energies agreed within 0.13 meV per atom in nine of ten, but about one magnetic run in fifty ended in another state."}, "notes": ["The moments are spins alone, and a site's is that within a sphere whose radius is about 0.4 of its atom's shortest bond.", "The values with spin–orbit coupling rest on a further run, with no atom moved and the spins started along c. All the others leave it out.", "r²SCAN puts the magnetic metals Cr, Fe and Co too low in energy beside many of their compounds, so one that has been made can seem unstable, most of all where that element is among its competing phases.", "Plain r²SCAN's moments in the antiferromagnetic metals that we tested were about right where the measured ones are large, but 1 to 2 μB too high where those are about 2 μB or less. Plain r²SCAN also gives moments, small or large, to many metals that have no magnetic order."], "caution": "Some of these results are doubtful; see the notes after them.", "values": {"magnetic_order": "antiferromagnetic", "kind_of_order_is_decided_in_this_method": true, "net_moment_μB_per_formula_unit": 0.0, "site_moments_μB": {"Co": [0.6, -0.6], "Rh": [0.05, -0.05]}, "with_spin_orbit": {"sizes_of_spin_moments_μB": {"Co": 0.72}}, "without_it_on_the_same_k_points": {"sizes_of_spin_moments_μB": {"Co": 0.73}}, "list_of_orders": [{"order": "the ground state's order (spins opposed in 2/3 of the Co–Co pairs at 3.91 Å and none at 5.38 Å)", "energy_meV_per_magnetic_atom": -4.0}, {"order": "spins opposed in 2/3 of the Co–Co pairs at 3.91 Å and all at 5.38 Å (0.4 μB on Co)", "energy_meV_per_magnetic_atom": -1.6}, {"order": "no moments", "energy_meV_per_magnetic_atom": 0}]}, "structure": {"cell": {"a": 3.915, "c": 5.392}, "sites": [["Co", "1a", 0, 0, 0], ["Rh", "1b", 0, 0, 0.5], ["Sb", "2d", "1/3", "2/3", 0.2333]], "relaxed_in": "r²SCAN", "starting_structure": "a calculated one from the Open Quantum Materials Database"}, "ground_state": {"method": "r²SCAN", "program": "dft", "energy_above_hull_meV_per_atom": 113}, "notes_on_the_results": {"notes": ["By their coarse meshes of k-points, the list's energies can be several meV off.", "Spins are opposed in 2/3 of the Co–Co pairs at 3.92 Å and in none at 5.39 Å. The spins form alternating (100) layers, 3.4 Å apart. Only some starts reach its moments, and DFT often gives such a metal moments that the real one lacks, so this one's may not be real.", "This is the lowest state found from eight collinear starts. The list's distances and energies, per Co, are from rougher runs with fewer k-points, on the structure relaxed from parallel spins. With the two compared states relaxed and with the full k-points, this state lies 6.3 meV per Co below the state without moments."]}}